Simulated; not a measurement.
{"formula": "Nb2Mn3Ga", "space_group": "C2", "property": "plasma frequency and Fermi velocity", "method": {"name": "r²SCAN", "program": "The DFT code and BoltzTraP2 26.3.1", "known_error": "In our tests on 28 metals, its plasma frequencies missed the measured ones by 13% in the median and were mostly too high, most of all in the magnets Fe and FeSn, at 1.7 and 2.6 times the measured."}, "notes": ["BoltzTraP2 interpolated the bands from 314 irreducible k-points. The sums over the Fermi surface are at 300 K, without spin–orbit coupling. The plasma frequency is Drude's, unscreened. All electrons are taken to have one mean free path λ, which isn't calculated. Correlations that make electrons heavier are left out.", "These are the figures of the magnetic order that is given, and can change much with that order.", "The remaining notes are on the crystal's structure and ground state.", "A non-collinear magnetic order, of which none was calculated, may be lower.", "r²SCAN can give a metal moments that are too large, or that the real one lacks, and can choose the wrong order.", "r²SCAN's large moments on Mn made several metals' volumes over 5% too large in our tests."], "values": {"plasma_frequency_eV": 1.85, "rms_fermi_velocity_1e5_m_per_s": 1.6, "resistivity_times_mean_free_path_1e-16_ohm_m2": 24.2, "lowest_plasma_frequency_eV": 1.65, "highest_plasma_frequency_eV": 1.96, "resistivity_times_mean_free_path_along_best_axis_1e-16_ohm_m2": 22.1, "resistivity_times_mean_free_path_along_worst_axis_1e-16_ohm_m2": 29.9}, "structure": {"cell": {"a": 8.713, "b": 4.934, "c": 5.104, "beta": 125.3}, "sites": [["Nb", "4c", 0.1274, 0, 0.3753], ["Mn", "2a", 0, 0.4903, 0], ["Mn", "4c", 0.2487, 0.2174, 0.9894], ["Ga", "2b", 0, 0.4899, 0.5]], "relaxed_in": "r²SCAN", "starting_structure": "a calculated one from the Alexandria database"}, "ground_state": {"method": "r²SCAN", "program": "dft", "energy_above_hull_meV_per_atom": 15, "magnetic_order": "antiferromagnetic"}, "notes_on_the_results": {"notes": ["The plasma frequency is 1.96 eV at 13° from c, 1.94 along b and 1.65 at 13° from the normal to the bc plane, with a root mean square of 1.85. On their own k-mesh, these sums have 0.77 states per eV and atom at the Fermi level.", "The resistivity times λ is 29.9 × 10⁻¹⁶ Ω m² at 3° from the normal to the bc plane and 22.1 across that direction, with a harmonic mean of 24.2.", "The remaining notes are on the crystal's structure and ground state.", "The crystal's relaxation began in space group R-3m with 6 atoms in the primitive cell, and didn't keep that symmetry."]}, "run_times": {"this_property": ["r²SCAN single point with band energies, 3 runs (12 atoms, 512 k-points, spin-polarised): from 41 s (bands at 124 k-points) to 71 s (bands at 314 k-points) on 16 vCPUs (AMD EPYC), summing to 3.0 min.", "BoltzTraP2, band interpolation and Boltzmann transport, 2 runs (12 atoms, 16 bands): 4 s (124 irreducible k-points) and 5 s (314 irreducible k-points) on 4 vCPUs (AMD EPYC).", "Together these used 49 vCPU-minutes."]}}